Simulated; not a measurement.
{"subject": "A step of wet etching: the Si–O bond of Si(C₃H₇)(OH)₂–OSiH₃, attacked in water by H₃O⁺ (hydrolysis), with 3 further water molecules", "context": "The cluster is a free molecule that stands for one site of a low-k film or a silane's monolayer, with no lattice to hold it. The etchant is met in acid baths. Clusters and etchants are crossed systematically, so this needn't be a workable etch, and one step's rate isn't a film's etch rate.", "cluster_smiles": "CCC[Si:1](O)(O)[O:2][SiH3]", "etchant_smiles": "[OH3+:3]", "numbered_atoms": "1 is the centre, 2 leaves it, and 3 or an atom like it attacks. Protons on N, O, S and halogens are free to move, so the names are of the starting forms.", "total_charge": 1, "method": {"search": "A learned potential (OrbMol-v2), with a correction for the solvent that we fitted to DFT, searched at random for the complexes, intermediates and saddles, with protons passing directly or by way of the other molecules. It kept only paths on which the named etchant breaks the named bond, though a water may bind the centre too, and which leave the cluster's other bonds whole. So an attack by another of the molecules, on another bond or on a capping group may be faster. Most of that search ran on a quicker network that we taught to copy the potential, which then refined the lowest. All structures are closed shells, so no path by way of radicals, or of the solid's own electrons and holes, was searched.", "structures_and_vibrations": "B3LYP-D4 in PySCF, in a C-PCM continuum of water with SMD's radii (but at least 2 Å for metals), then converged the lowest candidates, followed each saddle downhill to both its ends by relaxations in short steps, and gave the vibrations, by differences of its forces. Its basis is def2-SVP on H to F, and def2-TZVP on heavier atoms without the main groups' f functions, with diffuse functions on N, chalcogens and halogens. Every structure, vibration and energy here is from DFT or beyond. ", "energies": "Final energies are single points by PySCF, in the def2-TZVPD basis with density fitting, in SMD's continuum of water at 25 °C, with SMD18's radii for Br and I and at least 2 Å for each metal. Elements past Kr have def2's scalar-relativistic core potentials, and there is no other relativity, no spin–orbit coupling and no counterpoise correction. The second continuum is C-PCM, with 1.2 times the van der Waals radii (1.32 Å for H, and at least 2.4 Å for metals) and no surface tensions. The values in a vacuum are on the same structures. There most ions with two or more negative charges don't bind their last electrons, which only the basis holds in. CCSD(T) is a composite estimate of its basis limit in a vacuum, with ωB97M-V's solvation energy added: Hartree–Fock in quadruple zeta, MP2's correlation extrapolated from triple and quadruple zeta (both by PySCF), and Psi4's DLPNO-CCSD(T) less its local MP2 in triple zeta, with its normal cut-offs, but for a tight one on pairs and looser ones on triples. The bases are jun-cc-pV(n+d)Z for H, B to F and Al to Cl, cc-pwCVnZ for the d block, and aug-cc-pwCVnZ less its highest diffuse shell for the heavier p block, with core potentials from Cu on. The d block's outer cores and the heavier p block's d shells are correlated, and other cores are frozen. On 14 small reactions of ours, the local approximation was 0.014 eV (0.6% of their mean size) from canonical CCSD(T) on average, and at most 0.04 eV (3%), and bound every complex a little too weakly.", "charges_and_bond_orders": "Charges, Wiberg's bond orders (both in intrinsic atomic orbitals) and frontier levels are ωB97M-V's in SMD. Atoms are numbered by their lines in that point's own structure, and angles are in degrees.", "free_energies": "A free energy adds to each method's energy the zero-point and thermal terms of a rigid rotor and harmonic oscillator, with Grimme's free-rotor entropy for soft modes, at 1 mol/L. Each state is the lowest arrangement that was found for it, with no symmetry number or entropy of conformers, so values are for one bond. Changes of conformer and of hydrogen bonds, the moves of protons away from an intermediate's centre or within the reactants' and products' complexes, and a metal's uptake of water are all taken to be fast.", "barriers_and_rates": "The barrier is the largest rise in free energy along the path, from the separate reactants, their complex, or any intermediate that is reached before that rise's top. B3LYP-D4, with estimated thermal terms, judges which minima off the path are so reached. But where such a minimum seemed deep enough to raise the barrier, and its way in lay within about 30 kJ/mol of that top, ωB97M-V at 25 °C settles it for all methods. Every method's barrier is along the path that is lowest by ωB97M-V, which needn't be its own lowest. Rates are Eyring's, with no tunnelling or recrossing. The continuum is that of pure water at 25 °C at every temperature, which is a rough stand-in for a hot or concentrated bath, and its own entropy is counted in the energy. Bringing molecules together costs a gas's entropy here, so a barrier from the separate reactants probably grows too fast with temperature, by roughly 15 kJ/mol in 100 K, and these rates give no reliable activation energy."}, "known_errors": "These calculations missed their check against measurements, in every method. On 31 measured rates of molecules in water, ωB97M-V's barriers are 13 kJ/mol (17%) off on average, which is over a hundredfold in rate. It orders 49 of 53 clearly different pairs of molecules' rates rightly, but its differences are about as far off as the measured ones are large. Against 19 etch rates of Si, Ge and their compounds, each taken as one site's barrier, it's 27 kJ/mol (30%) off, and orders only 16 of 21 clear pairs rightly, so it doesn't predict selectivities. Its 22 activation energies are 30 kJ/mol (51%) too low on average. No molecule tested an oxidation, fluoride's attack on Si, or any bond of Si or Ge but Si–O, and nothing tested HfO₂, ZrO₂, a low-k film or any III–V compound but AlN. For Si–O bonds, ωB97M-V's barriers are 13 kJ/mol (19%) too high on average for four methylsiloxanes with H₃O⁺ and OH⁻, but 30 (30%) too low against six etch rates of silica. H₃O⁺ has to stay beside the bond, and one of its own few waters attacks, so its barrier is probably higher than in a bath. Water's own path also runs in such a bath, so a barrier above water's doesn't mean that this etchant slows the step. In our own tests, three new searches in place of the one, with an earlier and less thorough way of following them up, moved 102 barriers by 4 kJ/mol (6%) on average, 13 of them by over 10, and by at most 26. Converging and vibrating the structures again in a triple-zeta basis on every atom moved 21 smaller cases' barriers by 1.2 kJ/mol (1.4%) on average, and by at most 4. The forces leave out the grid's response. Adding it, on a finer grid, moved 34 structures' free energies by 0.3 kJ/mol on average (0.4% of a typical barrier), and by at most 3.", "separate_reactants": {"about": "The zero of every level is the cluster alone at 1 mol/L, and the etchant together with its waters at 1 mol/L, each in the continuum.", "cluster": {"centre": "Si4", "centre's_charge": 1.85, "centre's_neighbours": [{"atoms": "Si4–O7", "group": "O(Si), which leaves", "length_ang": 1.634, "bond_order": 0.72, "charge": -1.02, "hydrogen_bonds_accepted": 0}, {"atoms": "Si4–C3", "group": "CH₂(C)", "length_ang": 1.847, "bond_order": 0.78, "charge": -0.75, "angle_from_the_leaving_atom": 112}, {"atoms": "Si4–O5", "group": "OH", "length_ang": 1.654, "bond_order": 0.74, "charge": -0.92, "hydrogen_bonds_accepted": 0, "angle_from_the_leaving_atom": 104}, {"atoms": "Si4–O6", "group": "OH", "length_ang": 1.647, "bond_order": 0.76, "charge": -0.91, "hydrogen_bonds_accepted": 0, "angle_from_the_leaving_atom": 109}], "highest_filled_eV": -10.518, "lowest_empty_eV": 0.774}, "etchant_with_its_waters": {"molecules": "H₃O⁺ + 3 H₂O", "highest_filled_eV": -12.24, "imaginary_modes_counted_as_real_per_cm": ["30i"]}}, "mechanism": "associative: the centre takes a new group, and the bond breaks afterwards", "lowest_path_found": [{"point": "the reactants' complex", "molecules": "Si₂C₃H₁₂O₃ + H₃O⁺ + 3 H₂O", "energy_without_thermal_terms_by_ωB97M-V_kJ_per_mol": -41.1, "centre": "Si4", "centre's_charge": 1.83, "centre's_neighbours": [{"atoms": "Si4–O7", "group": "O(Si), which leaves", "length_ang": 1.631, "bond_order": 0.75, "charge": -1.01, "hydrogen_bonds_accepted": 0}, {"atoms": "Si4–C3", "group": "CH₂(C)", "length_ang": 1.848, "bond_order": 0.8, "charge": -0.74, "angle_from_the_leaving_atom": 110}, {"atoms": "Si4–O5", "group": "OH", "length_ang": 1.671, "bond_order": 0.68, "charge": -0.86, "hydrogen_bonds_accepted": 1, "angle_from_the_leaving_atom": 108}, {"atoms": "Si4–O6", "group": "OH", "length_ang": 1.642, "bond_order": 0.76, "charge": -0.9, "hydrogen_bonds_accepted": 1, "angle_from_the_leaving_atom": 106}], "imaginary_modes_counted_as_real_per_cm": ["18i"]}, {"point": "saddle 1", "what": "Between the two ends of its descents, Si4–O9 forms, H26 moves from O11 to O7 and H31 moves from O10 to O11.", "unstable_mode_per_cm": "210i", "that_mode_mostly_changes": ["O11–H26", "O7–H26"], "free_energy_at_25_C_kJ_per_mol": {"ωB97M-V": 88.4, "PBE0-D3(BJ)": 88.9, "r²SCAN-D4": 86.4, "LC-ωPBE-D3(BJ)": 89.8, "ωB97M-V in C-PCM": 89.3}, "energy_without_thermal_terms_by_ωB97M-V_kJ_per_mol": 18.4, "note": "By ωB97M-V, with the thermal terms, it lies under a neighbouring minimum, and so is no barrier from that side.", "centre": "Si4", "centre's_charge": 1.78, "centre's_neighbours": [{"atoms": "Si4–O7", "group": "OH(Si), which leaves", "length_ang": 1.819, "bond_order": 0.46, "charge": -0.87, "hydrogen_bonds_accepted": 0}, {"atoms": "Si4–C3", "group": "CH₂(C)", "length_ang": 1.859, "bond_order": 0.78, "charge": -0.73, "angle_from_the_leaving_atom": 96}, {"atoms": "Si4–O5", "group": "OH", "length_ang": 1.655, "bond_order": 0.74, "charge": -0.88, "hydrogen_bonds_accepted": 0, "angle_from_the_leaving_atom": 88}, {"atoms": "Si4–O6", "group": "OH", "length_ang": 1.666, "bond_order": 0.73, "charge": -0.87, "hydrogen_bonds_accepted": 1, "angle_from_the_leaving_atom": 92}, {"atoms": "Si4–O9", "group": "OH₂", "length_ang": 2.059, "bond_order": 0.33, "charge": -0.71, "hydrogen_bonds_accepted": 0, "angle_from_the_leaving_atom": 175}], "other_changing_bonds": [{"atoms": "O7–H26", "length_ang": 1.128, "bond_order": 0.49}, {"atoms": "O10–H31", "length_ang": 1.657, "bond_order": 0.14}, {"atoms": "O11–H26", "length_ang": 1.306, "bond_order": 0.33}]}, {"point": "intermediate 1", "what": "an adduct", "molecules": "Si₂C₃H₁₅O₄⁺ + 3 H₂O", "free_energy_at_25_C_kJ_per_mol": {"ωB97M-V": 89.3, "PBE0-D3(BJ)": 90.7, "r²SCAN-D4": 88.9, "LC-ωPBE-D3(BJ)": 91.1, "ωB97M-V in C-PCM": 89.4}, "energy_without_thermal_terms_by_ωB97M-V_kJ_per_mol": 17.1, "centre": "Si4", "centre's_charge": 1.79, "centre's_neighbours": [{"atoms": "Si4–O7", "group": "OH(Si), which leaves", "length_ang": 1.843, "bond_order": 0.44, "charge": -0.85, "hydrogen_bonds_accepted": 0}, {"atoms": "Si4–C3", "group": "CH₂(C)", "length_ang": 1.859, "bond_order": 0.78, "charge": -0.73, "angle_from_the_leaving_atom": 95}, {"atoms": "Si4–O5", "group": "OH", "length_ang": 1.656, "bond_order": 0.74, "charge": -0.88, "hydrogen_bonds_accepted": 0, "angle_from_the_leaving_atom": 87}, {"atoms": "Si4–O6", "group": "OH", "length_ang": 1.665, "bond_order": 0.73, "charge": -0.87, "hydrogen_bonds_accepted": 1, "angle_from_the_leaving_atom": 91}, {"atoms": "Si4–O9", "group": "OH₂", "length_ang": 2.012, "bond_order": 0.35, "charge": -0.7, "hydrogen_bonds_accepted": 0, "angle_from_the_leaving_atom": 175}], "imaginary_modes_counted_as_real_per_cm": ["83i"]}, {"point": "saddle 2", "what": "Between the two ends of its descents, Si4–O7 breaks and H29 moves from O10 to O9.", "unstable_mode_per_cm": "450i", "that_mode_mostly_changes": ["O10–H29", "O9–H29"], "free_energy_at_25_C_kJ_per_mol": {"ωB97M-V": 89.4, "PBE0-D3(BJ)": 89.3, "r²SCAN-D4": 85.4, "LC-ωPBE-D3(BJ)": 90.8, "ωB97M-V in C-PCM": 89.2}, "energy_without_thermal_terms_by_ωB97M-V_kJ_per_mol": 24.6, "centre": "Si4", "centre's_charge": 1.79, "centre's_neighbours": [{"atoms": "Si4–O7", "group": "OH(Si), which leaves", "length_ang": 2.109, "bond_order": 0.27, "charge": -0.85, "hydrogen_bonds_accepted": 0}, {"atoms": "Si4–C3", "group": "CH₂(C)", "length_ang": 1.86, "bond_order": 0.78, "charge": -0.72, "angle_from_the_leaving_atom": 88}, {"atoms": "Si4–O5", "group": "OH", "length_ang": 1.67, "bond_order": 0.72, "charge": -0.87, "hydrogen_bonds_accepted": 1, "angle_from_the_leaving_atom": 86}, {"atoms": "Si4–O6", "group": "OH", "length_ang": 1.659, "bond_order": 0.74, "charge": -0.88, "hydrogen_bonds_accepted": 0, "angle_from_the_leaving_atom": 80}, {"atoms": "Si4–O10", "group": "OH", "length_ang": 1.78, "bond_order": 0.54, "charge": -0.78, "hydrogen_bonds_accepted": 1, "angle_from_the_leaving_atom": 175}], "other_changing_bonds": [{"atoms": "O9–H29", "length_ang": 1.172, "bond_order": 0.45}, {"atoms": "O10–H29", "length_ang": 1.248, "bond_order": 0.38}]}, {"point": "the products' complex", "molecules": "SiC₃H₁₀O₃ + SiH₄O + H₃O⁺ + 2 H₂O", "energy_without_thermal_terms_by_ωB97M-V_kJ_per_mol": -20.7, "centre": "Si4", "centre's_charge": 1.84, "centre's_neighbours": [{"atoms": "Si4–O7", "group": "OH(Si), which leaves", "length_ang": 3.755, "bond_order": 0, "charge": -0.87, "hydrogen_bonds_accepted": 1}, {"atoms": "Si4–C3", "group": "CH₂(C)", "length_ang": 1.847, "bond_order": 0.8, "charge": -0.75}, {"atoms": "Si4–O5", "group": "OH", "length_ang": 1.646, "bond_order": 0.75, "charge": -0.89, "hydrogen_bonds_accepted": 1}, {"atoms": "Si4–O6", "group": "OH", "length_ang": 1.666, "bond_order": 0.69, "charge": -0.86, "hydrogen_bonds_accepted": 1}, {"atoms": "Si4–O10", "group": "OH", "length_ang": 1.647, "bond_order": 0.77, "charge": -0.91, "hydrogen_bonds_accepted": 0}]}], "barrier": {"range_over_the_methods_kJ_per_mol": 2.2, "that_range_as_percent_of_ωB97M-V's_barrier": 2, "by_ωB97M-V_it_runs": "from the separate reactants to saddle 2", "its_parts_by_ωB97M-V_kJ_per_mol": {"energy_in_a_vacuum": -22.6, "the_continuum": 47.2, "zero_point_energy": 5.9, "thermal_enthalpy": -4.8, "minus_T_times_entropy": 63.6}, "the_same_rise_by_the_structures'_B3LYP-D4_kJ_per_mol": 100.8}, "rates": [{"celsius": 25, "barrier_by_ωB97M-V_kJ_per_mol": 89.4, "log10_of_the_rate_per_second_with_1_mol_per_L_of_etchant": {"ωB97M-V": -2.9, "PBE0-D3(BJ)": -3.1, "r²SCAN-D4": -2.8, "LC-ωPBE-D3(BJ)": -3.2, "ωB97M-V in C-PCM": -2.9}, "log10_of_the_dilute_rate_constant_from_the_separate_reactants_by_ωB97M-V_L_per_mol_s": -2.9}, {"celsius": 80, "barrier_by_ωB97M-V_kJ_per_mol": 100.7, "log10_of_the_rate_per_second_with_1_mol_per_L_of_etchant": {"ωB97M-V": -2.0, "PBE0-D3(BJ)": -2.2, "r²SCAN-D4": -1.9, "LC-ωPBE-D3(BJ)": -2.2, "ωB97M-V in C-PCM": -2.0}}, {"celsius": 160, "barrier_by_ωB97M-V_kJ_per_mol": 117.0, "log10_of_the_rate_per_second_with_1_mol_per_L_of_etchant": {"ωB97M-V": -1.2, "PBE0-D3(BJ)": -1.2, "r²SCAN-D4": -1.0, "LC-ωPBE-D3(BJ)": -1.3, "ωB97M-V in C-PCM": -1.2}}], "net_reaction": {"about": "That bond's reaction with the neutral reagent, between separate molecules in the continuum with no explicit water, each at 1 mol/L but for water, which is pure. Against eight measured equilibria, ωB97M-V's net reactions are 28 kJ/mol (109%) too favourable for the four in which HF replaces a borate's OH, and 6 (47%) off on average for the rest.", "smiles": "CCC[Si](O)(O)O[SiH3] + O >> CCC[Si](O)(O)O + O[SiH3]", "free_energy_at_25_C_kJ_per_mol": {"ωB97M-V": 6.8, "PBE0-D3(BJ)": 7.2, "r²SCAN-D4": 5.8, "LC-ωPBE-D3(BJ)": 9.1, "CCSD(T)": 8.6, "ωB97M-V in C-PCM": 7.3}, "energy_without_thermal_terms_by_ωB97M-V_kJ_per_mol": 20.9}, "other_saddles_or_held_points": {"about": "These are the structures' own B3LYP-D4 energies, with no thermal terms, above the reactants' complex. None is on the paths above.", "list": [{"between": ["the reactants' complex", "an adduct"], "is_a_saddle": true, "energy_kJ_per_mol": 84.6, "changing_bonds_ang": ["Si–O 2.27", "O–H 1.40", "O–H 1.08"]}, {"between": ["the reactants' complex", "the products' complex"], "is_a_saddle": true, "energy_kJ_per_mol": 96.7, "changing_bonds_ang": ["Si–O 1.86", "Si–O 2.00", "O–H 1.22", "O–H 1.20"]}]}, "starts_in_the_search": 8383, "series": ["Si(OH)₂R–OSiH₃, in which what changes is the group R on the centre", "Si(C₃H₇)(OH)₂–OSiH₃ with each etchant"], "structures_ang": {"the separate cluster": ["C 0.090 0.060 -2.946", "C -0.041 0.331 -1.447", "C -0.519 -0.899 -0.654", "Si -0.682 -0.626 1.166", "O -1.780 0.548 1.556", "O -1.095 -2.072 1.836", "O 0.709 -0.097 1.840", "Si 1.762 1.129 2.139", "H 0.811 -0.753 -3.139", "H -0.878 -0.246 -3.378", "H 0.435 0.954 -3.489", "H 0.933 0.670 -1.053", "H -0.740 1.170 -1.286", "H 0.175 -1.744 -0.810", "H -1.499 -1.239 -1.038", "H -2.683 0.461 1.216", "H -1.249 -2.122 2.792", "H 2.982 0.935 1.318", "H 1.143 2.434 1.801", "H 2.125 1.107 3.575"], "the reactants' complex": ["C 0.525 1.481 -2.532", "C -0.603 2.210 -1.800", "C -1.746 1.295 -1.316", "Si -1.297 -0.008 -0.084", "O -0.465 -1.281 -0.778", "O -0.323 0.502 1.136", "O -2.641 -0.595 0.627", "Si -3.295 -1.744 1.613", "O 2.065 1.673 0.617", "O 0.728 -1.483 2.760", "O 1.576 -2.305 0.484", "O 3.380 -0.625 -0.118", "H 1.053 0.774 -1.873", "H 1.272 2.195 -2.915", "H 0.136 0.907 -3.390", "H -0.187 2.762 -0.940", "H -1.030 2.977 -2.469", "H -2.218 0.788 -2.178", "H -2.543 1.903 -0.853", "H -0.783 -1.669 -1.608", "H 0.528 0.966 0.929", "H -4.706 -1.374 1.868", "H -3.234 -3.069 0.950", "H -2.548 -1.800 2.893", "H 2.432 2.139 1.386", "H 0.250 -0.721 2.353", "H 1.996 2.346 -0.080", "H 1.287 -2.087 1.446", "H 0.039 -2.034 3.165", "H 2.355 -1.655 0.256", "H 0.797 -1.996 -0.081", "H 2.998 0.248 0.146", "H 4.201 -0.719 0.390"], "saddle 1": ["C -0.101 -1.865 2.725", "C 0.123 -0.603 1.892", "C 0.242 -0.896 0.386", "Si 0.464 0.626 -0.659", "O 1.025 2.046 -0.019", "O 0.247 0.516 -2.307", "O -1.226 1.255 -0.427", "Si -1.692 2.804 0.077", "O 2.416 0.077 -1.017", "O -2.054 -0.623 -3.398", "O -3.046 -0.260 -0.985", "O 3.765 -0.746 1.088", "H -0.185 -1.630 3.798", "H 0.735 -2.574 2.599", "H -1.025 -2.382 2.417", "H -0.704 0.106 2.068", "H 1.036 -0.090 2.243", "H -0.683 -1.389 0.035", "H 1.055 -1.615 0.206", "H 1.978 2.189 0.053", "H 0.993 0.158 -2.810", "H -3.169 2.774 0.000", "H -1.152 3.822 -0.845", "H -1.261 3.042 1.468", "H 2.988 0.710 -1.484", "H -2.067 0.536 -0.649", "H 4.009 -1.684 1.030", "H -1.192 -0.245 -3.106", "H -1.854 -1.530 -3.679", "H -3.012 -1.064 -0.441", "H -2.796 -0.535 -1.918", "H 3.204 -0.685 1.879", "H 2.941 -0.247 -0.220"], "intermediate 1": ["C -0.097 -1.844 2.744", "C 0.145 -0.591 1.902", "C 0.243 -0.894 0.396", "Si 0.488 0.617 -0.658", "O 1.003 2.054 -0.015", "O 0.254 0.514 -2.303", "O -1.229 1.246 -0.430", "Si -1.702 2.797 0.075", "O 2.403 0.096 -0.991", "O -2.040 -0.607 -3.430", "O -3.071 -0.297 -0.996", "O 3.766 -0.787 1.056", "H -0.166 -1.602 3.817", "H 0.722 -2.571 2.613", "H -1.035 -2.344 2.448", "H -0.667 0.135 2.082", "H 1.070 -0.094 2.242", "H -0.693 -1.373 0.058", "H 1.043 -1.628 0.212", "H 1.951 2.221 0.073", "H 0.997 0.164 -2.818", "H -3.178 2.757 -0.008", "H -1.162 3.813 -0.848", "H -1.276 3.032 1.467", "H 2.977 0.732 -1.452", "H -2.031 0.552 -0.641", "H 3.967 -1.734 0.979", "H -1.186 -0.232 -3.113", "H -1.828 -1.504 -3.731", "H -3.027 -1.111 -0.470", "H -2.812 -0.554 -1.927", "H 3.239 -0.712 1.868", "H 2.931 -0.253 -0.201"], "saddle 2": ["C -0.593 0.778 -3.305", "C -0.790 -0.113 -2.078", "C 0.249 0.150 -0.975", "Si 0.027 -0.892 0.550", "O 0.731 -0.365 1.970", "O -1.184 -2.019 0.669", "O -1.589 0.359 1.073", "Si -3.172 -0.125 1.362", "O 3.584 -1.261 -0.140", "O 1.326 -2.057 0.200", "O 3.392 0.399 1.834", "O -1.061 2.913 0.998", "H -0.672 1.845 -3.033", "H -1.347 0.570 -4.081", "H 0.404 0.624 -3.751", "H -0.745 -1.173 -2.383", "H -1.805 0.041 -1.674", "H 0.218 1.213 -0.683", "H 1.262 -0.028 -1.374", "H 0.201 0.251 2.498", "H -0.963 -2.937 0.456", "H -3.760 -0.754 0.162", "H -3.911 1.121 1.679", "H -3.219 -1.040 2.521", "H 3.665 -0.787 -0.986", "H 3.657 -0.569 0.604", "H -1.405 1.352 1.032", "H 1.399 -2.818 0.799", "H 2.488 -1.661 -0.025", "H 3.883 0.145 2.631", "H 2.450 0.165 2.015", "H -0.943 3.215 0.083", "H -1.778 3.462 1.352"], "the products' complex": ["C 1.189 2.601 0.519", "C -0.186 2.813 -0.116", "C -1.363 2.282 0.726", "Si -1.462 0.455 0.980", "O -1.239 -0.309 -0.460", "O -0.271 -0.165 1.968", "O 1.259 -0.456 -1.441", "Si 2.008 0.294 -2.721", "O 0.705 -3.773 0.533", "O -2.865 -0.010 1.706", "O 1.711 -1.484 0.881", "O -1.695 -2.976 -0.558", "H 1.233 3.048 1.526", "H 1.434 1.532 0.620", "H 1.981 3.064 -0.090", "H -0.207 2.345 -1.115", "H -0.339 3.892 -0.287", "H -2.320 2.581 0.261", "H -1.359 2.755 1.726", "H 1.332 -2.452 0.779", "H -0.167 0.175 2.870", "H 1.971 1.768 -2.573", "H 1.350 -0.083 -3.996", "H 3.407 -0.188 -2.702", "H -0.195 -3.580 0.172", "H -1.454 -1.278 -0.519", "H 0.561 -4.272 1.353", "H -3.705 0.328 1.362", "H 0.303 -0.297 -1.224", "H 1.004 -0.965 1.384", "H 1.702 -1.086 -0.053", "H -2.485 -3.239 -0.058", "H -1.840 -3.319 -1.455"]}, "run_times": ["search by a learned potential (OrbMol-v2) plus a model of solvation (33 atoms): 1,097 s on 32 vCPUs (AMD EPYC).", "convergence of saddles, with the descents to their ends, by B3LYP-D4 in C-PCM water, in PySCF, 5 runs (33 atoms): 909 to 1,433 s each on 8 vCPUs (AMD EPYC, Intel Xeon).", "relaxation of the lowest candidates by B3LYP-D4 in C-PCM water, in PySCF, 5 runs (20 to 33 atoms): 181 to 746 s each on 8 vCPUs (AMD EPYC).", "vibrations by B3LYP-D4 in C-PCM water, in PySCF, 5 runs (33 atoms): 623 to 1,283 s each on 32 vCPUs (AMD EPYC, Intel Xeon).", "def2-TZVPD single points in PySCF, in four functionals in SMD water, and in ωB97M-V also in C-PCM and a vacuum, 8 runs (33 atoms): 676 to 885 s each on 8 vCPUs (AMD EPYC, Intel Xeon).", "search by a learned potential (OrbMol-v2) plus a model of solvation, 3 runs (13 to 20 atoms): 130 to 310 s each on 16 vCPUs (AMD EPYC, Intel Xeon).", "vibrations by B3LYP-D4 in C-PCM water, in PySCF, 2 runs (17 to 20 atoms): 109 to 298 s each on 16 vCPUs (AMD EPYC).", "relaxation of the lowest candidates by B3LYP-D4 in C-PCM water, in PySCF, 4 runs (3 to 17 atoms): 17 to 205 s each on 4 vCPUs (AMD EPYC).", "vibrations by B3LYP-D4 in C-PCM water, in PySCF, 3 runs (3 to 13 atoms): 7 to 149 s each on 4 vCPUs (AMD EPYC, Intel Xeon).", "search by a learned potential (OrbMol-v2) plus a model of solvation, 2 runs (3 to 6 atoms): 10 to 18 s each on 4 vCPUs (AMD EPYC).", "def2-TZVPD single points in PySCF, in four functionals in SMD water, and in ωB97M-V also in C-PCM and a vacuum, 5 runs (3 to 20 atoms): 18 to 301 s each on 4 vCPUs (AMD EPYC, Intel Xeon)."]}